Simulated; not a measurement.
{"formula": "AgAlSiSe4", "space_group": "I-4", "property": "piezoelectric response", "method": {"name": "r²SCAN+rVV10, from the Berry phases and stresses of strained cells, the Born charges and the vibrations at Γ, at 0 K, with the response to a field in r²SCAN", "program": "dft", "known_error": "In our tests of r²SCAN on three crystals like wurtzite, d₃₃ was 2 to 20% from the measured one, and a soft crystal's coefficients, or those whose electrons' and atoms' parts largely cancel, can be much further off."}, "notes": ["The coefficients are the independent ones of one domain, in Voigt's notation, with x along a and y in the plane of a and b. e is for a held strain, and d for a free crystal. Both change sign in the inverted crystal.", "The remaining notes are on the crystal's structure and ground state.", "r²SCAN+rVV10 puts Cu's and Ag's filled d levels too high, so such a compound's gap is typically 0.6 to 1.1 eV too narrow, and can close."], "values": {"largest_longitudinal_e_C_per_m2": 0.2, "largest_longitudinal_d_pC_per_N": 4.4, "largest_shear_d_pC_per_N": 8.5, "size_of_hydrostatic_d_pC_per_N": 0.0, "largest_longitudinal_g_mV_m_per_N": 59.4, "largest_thickness_coupling_k2_percent": 0.8, "largest_shear_thickness_coupling_k2_percent": 2.2, "largest_clamped_film_e31f_C_per_m2": 0.25, "largest_harvesting_figure_GPa": 0.86, "e_C_per_m2": {"e14": -0.16, "e15": -0.12, "e31": 0.04, "e36": -0.16}, "d_pC_per_N": {"d14": -6.6, "d15": -4.8, "d31": 0.8, "d36": -8.3}, "elastic_constants_GPa": {"C11": 58.8, "C12": 20.4, "C13": 36.6, "C33": 53.7, "C44": 24.8, "C66": 18.5, "C16": -1.2}}, "structure": {"cell": {"a": 5.92, "c": 9.968}, "sites": [["Ag", "2a", 0, 0, 0], ["Al", "2b", 0, 0, 0.5], ["Si", "2c", 0, 0.5, 0.25], ["Se", "8g", 0.2218, 0.2445, 0.3605]], "relaxed_in": "r²SCAN+rVV10", "starting_structure": "a calculated one, made by putting other elements into a structure from the Materials Project or the Crystallography Open Database and relaxing it with the learned potential PET-OMat"}, "ground_state": {"method": "r²SCAN+rVV10", "program": "dft", "energy_above_hull_meV_per_atom": 6, "magnetic_order": "none"}, "notes_on_the_results": {"notes": ["The longitudinal e is largest in size along (x, y, z) = (0.68, 0.45, 0.58), at −0.20 C/m². Of that, +0.47 comes from the electrons with the atoms held, and −0.67 from the atoms' shifts.", "A plate's most nearly longitudinal thickness vibration has a coupling k² of up to 0.8%, with the plate's normal along (x, y, z) = (0.71, 0.46, 0.53). Along it, the static permittivity with the cell held is 8.2, and the stiffness against stretching is 69 GPa. A shear thickness vibration's k² is up to 2.2%, with the normal along (x, y, z) = (0.89, 0.45, 0.00). Its motion is along (x, y, z) = (0.00, 0.00, 1.00), with an e of 0.20 C/m² in size and a stiffness at zero field of 24.8 GPa. The static permittivity along that normal is 8.3.", "In a film that its substrate holds in the plane, the transverse coefficient e₃₁,f, which is the charge on its faces for a stretch in the plane, is up to 0.25 C/m² in size, with the film's normal along (x, y, z) = (0.60, 0.60, 0.53). With that normal, e₃₁,f is +0.25 C/m² for a stretch along (x, y, z) = (0.76, −0.23, −0.60), against +0.07 for one across that. Of the +0.25, −0.40 comes from the electrons with the atoms held, and +0.65 from the atoms' shifts. The harvesting figure e₃₁,f²/ε is up to 0.86 GPa, with the normal along (x, y, z) = (0.60, 0.60, 0.53), where the film's relative permittivity is 8.3.", "In size, the largest longitudinal d is 4.4 pC/N, along (x, y, z) = (0.67, 0.47, 0.58). The largest voltage coefficient g of a plate with electrodes on its faces, which is d over the free crystal's permittivity, both along its normal, is 59.4 mV m/N, along (x, y, z) = (0.67, 0.46, 0.58). The largest shear coefficient of any cut is 8.5 pC/N in size, with the field along c, and the shear in the plane normal to the field. The crystal isn't polar, so an equal pressure on all sides gives no polarisation."]}, "run_times": {"this_property": ["r²SCAN+rVV10 finite-difference Γ-point phonons with their ground state (7 atoms, 5×5×5 k-mesh): 76 s on 16 vCPUs (Intel Xeon).", "r²SCAN DFPT permittivity and Born charges with their ground state (7 atoms, 5×5×5 k-mesh, further k-points of its own for the field's response): 34 s on 4 vCPUs (Intel Xeon 6975P-C).", "r²SCAN+rVV10 single point with Berry-phase polarisation, 5 runs (7 atoms, 5×5×5 k-mesh): 13 to 35 s each on 4 vCPUs (Intel Xeon), summing to 1.9 min.", "Together these used 30 vCPU-minutes."]}}